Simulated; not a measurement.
{"series": "Interstitial H at the perfect screw dislocation (glide set) in diamond-cubic elements", "what_changes": "the host", "about": "These values are gathered from the members' own records, and the series may have further members that aren't given here. A pair of members is compared in the methods that have both. The methods disagree on it if two put it in opposite orders, each by more than any stated margin, and it's otherwise too close to tell if one is within that margin. Signs are counted likewise. A percentage is null where the mean size is within the margin. Agreement between methods doesn't show that they're right.", "quantities": [{"quantity": "the binding energy at the best place found, with the Fermi level at mid-gap unless a note says otherwise, in eV (positive for attraction)", "methods_and_checks": ["Plane-wave PAW DFT, on periodic arrays of dislocations 1 to 4 nm apart. r²SCAN relaxed the structures, and the other methods are single points. This kind of calculation missed its small check against measurements. In Si, r²SCAN binds neutral O 44% and neutral B 90% more strongly than measured, and neutral Au 53% more weakly, though measurements average over sites. A weaker check of sites, mostly against images of nitride alloys, passed with 9 of 10: in eight cases in GaN, AlN and diamond (four from one experiment) r²SCAN puts the solute on the observed side of the core, as its size alone would, and in GaN it picks the dislocation that gathers more Al, but not the one that gathers more Mg. Binding energies in other hosts, and the charge levels, are unchecked."], "members": [{"member": "Si", "note": "Its charge is +1 at the core and +1 in the perfect crystal.", "r²SCAN": 0.82, "HSE06": 0.78, "dielectric-dependent r²SCAN hybrid": 0.81}, {"member": "Ge", "note": "Its charge is 0 at the core and +1 in the perfect crystal. Its Fermi level is 48% of the way up the gap. In r²SCAN the clean cell would itself take up charge at that Fermi level, so the neutral line isn't the true reference there. Its record lists other doubts.", "r²SCAN": 0.86, "HSE06": 0.84, "dielectric-dependent r²SCAN hybrid": 0.88}], "agreement": {"margin": 0.03, "all methods": {"on_each_member's_sign": {"agree": 2, "disagree": 0}, "on_each_pair's_order": {"agree": 1, "disagree": 0}}, "HSE06 against r²SCAN": {"on_each_member's_sign": {"agree": 2, "disagree": 0}, "on_each_pair's_order": {"agree": 1, "disagree": 0}, "mean_difference": -0.03, "mean_absolute_difference_as_percent_of_the_mean_size": 3.6, "mean_absolute_difference_in_changes_between_members_as_percent_of_their_mean_size": 50.0}, "dielectric-dependent r²SCAN hybrid against r²SCAN": {"on_each_member's_sign": {"agree": 2, "disagree": 0}, "on_each_pair's_order": {"agree": 1, "disagree": 0}, "mean_difference": 0.005, "mean_absolute_difference_as_percent_of_the_mean_size": 1.8, "mean_absolute_difference_in_changes_between_members_as_percent_of_their_mean_size": 75.0}}}]}